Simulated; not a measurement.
{"formula": "Ni2CuAuZn4", "space_group": "R-3m", "property": "Bader charges", "method": {"name": "r²SCAN, with Bader's analysis of the density", "program": "our DFT code", "known_error": "In our tests on over 100 crystals, our DFT code's and VASP's mean charges of an element differed by 0.01 e in the median, and by about 0.3 e at most, in perchlorates, where our DFT code's match a calculation with all the electrons."}, "notes": ["Sites are numbered by element in the order of the structure's list, and are given only where an element's atoms differ by 0.05 e or more.", "A Bader charge is not an oxidation state: in a salt it's usually smaller, and in an alloy it also counts how the atoms share the space.", "Our own script averages the atoms' charges, and gives any maximum of the density on a bond between two like atoms of a non-metal or metalloid to those atoms.", "Electrons between the atoms, as in an electride, count as an atom's unless the density has a maximum there.", "The values leave out spin–orbit coupling."], "values": {"mean_charges_e": {"Ni": -0.18, "Cu": -0.15, "Au": -0.8, "Zn": 0.33}, "charges_of_unlike_sites_e": {"Zn1": 0.37, "Zn2": 0.28}, "mean_basin_volumes_Å3": {"Ni": 12.6, "Cu": 12.4, "Au": 18.9, "Zn": 11.5}}, "structure": {"cell": {"a": 4.158, "c": 20.537}, "sites": [["Ni", "6c", 0, 0, 0.2493], ["Cu", "3a", 0, 0, 0], ["Au", "3b", 0, 0, 0.5], ["Zn", "6c", 0, 0, 0.1191], ["Zn", "6c", 0, 0, 0.3704]], "relaxed_in": "r²SCAN", "starting_structure": "a calculated one from the Alexandria database"}, "ground_state": {"method": "r²SCAN", "program": "our DFT code", "energy_above_hull_meV_per_atom": 44, "magnetic_order": "none"}, "run_times": {"this_property": ["Our DFT code, r²SCAN single point with Bader charges (8 atoms, 864 k-points): 28 s on 4 vCPUs (AMD EPYC)."]}}